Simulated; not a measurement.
{"formula": "MgCrB14", "space_group": "Imma", "property": "band gap", "method": {"name": "HSE06, without phonons or spin–orbit coupling", "program": "dft", "known_error": "In our tests on 44 magnetic insulators of 3d metals, HSE06 missed the measured gap, mostly an edge of absorption, by 0.7 eV on average, and was usually too wide."}, "notes": ["HSE06 can open a false gap in a magnetic chalcogenide, pnictide or intermetallic compound of V, Cr, Fe, Co or Ni that is really a metal, or make a real gap far too wide: in one of our tests three times the measured one.", "Coordinates of k are in the reciprocal axes of the conventional cell.", "The remaining notes are on the crystal's structure and ground state.", "r²SCAN puts the magnetic metals Cr, Fe and Co too low in energy beside many of their compounds, so one that has been made can seem unstable, most of all where that element is among its competing phases.", "r²SCAN can give a metal moments that are too large, or that the real one lacks, and can choose the wrong order."], "structure": {"cell": {"a": 5.898, "b": 10.325, "c": 8.129}, "sites": [["Mg", "4e", 0, 0.25, 0.6504], ["Cr", "4c", 0.25, 0.25, 0.25], ["B", "8h", 0, 0.0883, 0.1722], ["B", "8h", 0, 0.1476, 0.3887], ["B", "8h", 0, 0.1668, 0.9681], ["B", "16j", 0.1578, 0.0619, 0.8359], ["B", "16j", 0.247, 0.0809, 0.0448]], "relaxed_in": "r²SCAN", "starting_structure": "a calculated one from the Alexandria database"}, "values": {"band_gap_eV": 0.06, "gap_type": "direct", "valence_top_at": "zone-boundary point k = (0.5, 0, 0.5)", "conduction_bottom_at": "zone-boundary point k = (0.5, 0, 0.5)", "least_direct_gap_eV": 0.06}, "ground_state": {"method": "r²SCAN", "program": "dft", "energy_above_hull_meV_per_atom": 68, "band_gap_eV": 0.0, "magnetic_order": "antiferromagnetic"}, "run_times": {"this_property": ["HSE06 single point with band energies, 3 runs (32 atoms, 75 k-points, spin-polarised): from 82 s (bands at 5 k-points) to 92 s (bands at 9 k-points) on 16 vCPUs (AMD EPYC), summing to 4.4 min.", "HSE06 single point (32 atoms, 75 k-points, spin-polarised): 66 s on 16 vCPUs (AMD EPYC).", "Together these used 87 vCPU-minutes."]}}